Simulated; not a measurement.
{"formula": "C18H12F4MnN2O6", "space_group": "P-1", "property": "band gap and magnetic moments under pressure", "method": {"name": "r²SCAN+rVV10, from cells of slightly less and more volume with the shape and atoms relaxed, at 0 K", "program": "dft", "known_error": "In our tests of r²SCAN on nine mostly stiff crystals without moments, the gap's dE/d ln V was on average 1.0 eV from the measured one and its dE/dP 7 meV per GPa, though a soft crystal's error per GPa can be many times that, and those tests say nothing of a magnet's slopes."}, "notes": ["Its molecules, chains or layers are only weakly bound to one another, so the modulus, and any slope per GPa, is rough.", "The remaining notes are on the crystal's structure and ground state.", "Without a U, the gap in r²SCAN+rVV10 of a compound with moments on an open d shell can be several times too narrow.", "r²SCAN+rVV10 can choose the wrong magnetic order, or give one to a crystal that really has none."], "caution": "The crystal's structure or ground state is in some doubt; see the notes after the results.", "values": {"gap_slope_with_pressure_meV_per_GPa": -115, "gap_slope_with_log_volume_eV": 2.12, "least_direct_gap_slope_with_log_volume_eV": 1.93, "log_moment_slope_with_log_volume": -0.01, "hydrostatic_bulk_modulus_GPa": 18.5}, "structure": {"cell": {"a": 6.893, "b": 7.869, "c": 8.135, "alpha": 93.4, "beta": 109.57, "gamma": 87.85}, "sites": [["N", "2i", 0.0023, 0.1905, 0.8024], ["H", "2i", 0.128, 0.7692, 0.6283], ["H", "2i", 0.1245, 0.3757, 0.9958], ["H", "2i", 0.1276, 0.5972, 0.8002], ["H", "2i", 0.1264, 0.9723, 0.412], ["H", "2i", 0.3428, 0.868, 0.9012], ["H", "2i", 0.3866, 0.9336, 0.0928], ["Mn", "1a", 0, 0, 0], ["C", "2i", 0.0009, 0.436, 0.5632], ["C", "2i", 0.0695, 0.7289, 0.4917], ["C", "2i", 0.0677, 0.8454, 0.3702], ["C", "2i", 0.0703, 0.3484, 0.8561], ["C", "2i", 0.0717, 0.4731, 0.7437], ["C", "2i", 0.3676, 0.1977, 0.267], ["C", "2i", 0.4343, 0.3548, 0.3871], ["C", "2i", 0.4616, 0.3518, 0.5635], ["C", "2i", 0.4738, 0.5056, 0.3254], ["O", "2i", 0.1779, 0.1673, 0.2147], ["O", "2i", 0.285, 0.8703, 0.9959], ["O", "2i", 0.5049, 0.1115, 0.2307], ["F", "2i", 0.4258, 0.2083, 0.6282], ["F", "2i", 0.4511, 0.5137, 0.1561]], "relaxed_in": "r²SCAN+rVV10", "starting_structure": "a measured one from the Crystallography Open Database"}, "ground_state": {"method": "r²SCAN+rVV10", "program": "dft", "energy_above_hull_meV_per_atom": 283, "band_gap_eV": 1.26, "magnetic_order": "ferromagnetic", "kind_of_order_is_decided_in_this_method": false}, "notes_on_the_results": {"notes": ["With 2% less and more volume (steps of 0.02 in ln V), and the shape and atoms relaxed, in the same magnetic order, the pressure changes by +0.40 and −0.34 GPa, which is a bulk modulus of 18.5 GPa. Each 1% of volume changes a by 0.47%, b by 0.18% and c by 0.21%, and the angles too.", "The r²SCAN+rVV10 gap changes by −42 meV when squeezed and by +43 meV when stretched, so dE/d ln V is 2.12 eV and dE/dP is −114.9 meV per GPa.", "The least direct gap changes by −38 meV when squeezed and by +39 meV when stretched, so its dE/d ln V is 1.93 eV and its dE/dP is −104.6 meV per GPa.", "The integral of the spin density's size, which is 0.12 μB per atom, changes by +0.01% when squeezed and by −0.01% when stretched, so d ln m/d ln V is −0.01. The net moment doesn't change.", "The remaining notes are on the crystal's structure and ground state.", "Its volume ends 10% smaller than in the measured structure from which it began. The calculation leaves out thermal and zero-point expansion.", "The magnetic order is undecided, since the lowest states are too close to rank with confidence."]}, "run_times": {"this_property": ["r²SCAN+rVV10 relaxation in a fixed cell, 11 runs (43 atoms, 120 k-points, spin-polarised): from 45 s (1 step) to 2.5 min (9 steps) on 16 vCPUs (AMD EPYC), summing to 21 min.", "r²SCAN+rVV10 single point with band energies, 3 runs (43 atoms, 120 k-points, spin-polarised): from 42 s (bands at 50 k-points) to 50 s (bands at 51 k-points) on 16 vCPUs (AMD EPYC), summing to 2.3 min.", "Together these used 6.2 vCPU-hours."]}}